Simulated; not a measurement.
{"formula": "Ba5Sb5As2", "space_group": "C2/m", "property": "electric field gradients and quadrupole couplings", "method": {"name": "r²SCAN+rVV10", "program": "dft", "known_error": "In our tests on 74 crystals, 83 quadrupole couplings of various elements lay typically 10% from the measured ones, and within 25% four times in five, though small ones can be far off."}, "notes": ["The gradients are for atoms at rest. Vzz is the tensor's principal value of largest size. A coupling is the size of eQVzz/h, for the isotope's tabulated quadrupole moment Q (Stone, IAEA, INDC(NDS)-0833, 2021). A site's number counts its element's sites in the structure's order.", "Spin–orbit coupling is left out, which can move the gradients at and beside Sb. In our tests it moved some heavy elements' by next to nothing, and Bi's in Bi₂Se₃ by over half."], "structure": {"cell": {"a": 17.149, "b": 4.798, "c": 12.806, "beta": 126.58}, "sites": [["Ba", "2a", 0, 0, 0], ["Ba", "4i", 0.308, 0, 0.4182], ["Ba", "4i", 0.3769, 0, 0.1861], ["Sb", "2c", 0, 0, 0.5], ["Sb", "4i", 0.0573, 0, 0.3142], ["Sb", "4i", 0.3005, 0, 0.8664], ["As", "4i", 0.3732, 0, 0.7275]], "relaxed_in": "r²SCAN+rVV10", "starting_structure": "a calculated one from the Alexandria database"}, "values": {"sites": {"Ba1": {"Vzz_1e21_V_per_m2": -0.86, "asymmetry": 0.28, "isotope": "137Ba", "quadrupole_coupling_size_MHz": 4.92, "highest_NQR_line_MHz": 2.49}, "Ba2": {"Vzz_1e21_V_per_m2": 6.24, "asymmetry": 0.06, "isotope": "137Ba", "quadrupole_coupling_size_MHz": 35.6, "highest_NQR_line_MHz": 17.8}, "Ba3": {"Vzz_1e21_V_per_m2": 5.44, "asymmetry": 0.34, "isotope": "137Ba", "quadrupole_coupling_size_MHz": 31.1, "highest_NQR_line_MHz": 15.8}, "Sb1": {"Vzz_1e21_V_per_m2": 48.7, "asymmetry": 0.18, "isotope": "121Sb", "quadrupole_coupling_size_MHz": 639, "highest_NQR_line_MHz": 190}, "Sb2": {"Vzz_1e21_V_per_m2": -34.2, "asymmetry": 0.29, "isotope": "121Sb", "quadrupole_coupling_size_MHz": 449, "highest_NQR_line_MHz": 133}, "Sb3": {"Vzz_1e21_V_per_m2": 34.0, "asymmetry": 0.16, "isotope": "121Sb", "quadrupole_coupling_size_MHz": 447, "highest_NQR_line_MHz": 133}, "As": {"Vzz_1e21_V_per_m2": -28.1, "asymmetry": 0.05, "Vzz_axis": "at 87° to its shortest bond (to Sb)", "isotope": "75As", "quadrupole_coupling_size_MHz": 212, "highest_NQR_line_MHz": 106}}}, "ground_state": {"method": "r²SCAN+rVV10", "program": "dft", "energy_above_hull_meV_per_atom": 113, "magnetic_order": "none"}, "notes_on_the_results": {"notes": ["By Löwdin's projections, As's p orbital along the axis of Vzz holds 1.44 electrons, and the two across it 1.01 each on average. These counts move charge from anions to cations, so they compare only between sites with like neighbours, and to about 0.03 electron. In our tests such counts followed large changes of a gradient, but not always those of about 10%.", "At Ba1, Ba2, Ba3, Sb1, Sb2 and Sb3, a coarser mesh of k-points may change the gradient by up to a quarter, or by 0.04 × 10²¹ V/m² where it is small."]}, "run_times": {"this_property": ["r²SCAN+rVV10 single point with electric field gradients, 2 runs (12 atoms): 14 s (240 k-points) and 33 s (450 k-points) on 16 vCPUs (Intel Xeon).", "r²SCAN+rVV10 single point (12 atoms, 240 k-points): 24 s on 16 vCPUs (AMD EPYC).", "Together these used 19 vCPU-minutes."]}}